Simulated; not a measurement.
{"material": "amorphous SiO₂/largely crystalline HfO₂ with an oxide layer of 50% Ac and 50% Ce, at 3.6×10¹⁴ cations/cm²", "family": "thinner and thicker dipole layers between amorphous silica and largely crystalline hafnia", "design": {"dopant": "Ce", "codopant": "Ac", "share": 50, "cations": 4}, "added_cations_1e14_per_cm2": {"Ac": 1.81, "Ce": 1.81}, "method": "Learned potentials made this structure. NEP89 quenched the two films, and PET-MAD relaxed them, and then, with every mass set to 25 u, melted the middle of the stack at 5000 K, held it at 3200 K for 4.5 ps, cooled it to 1400 K in 9 ps and then to 100 K, and relaxed it. r²SCAN at 500 eV (PAW, Γ point, dipole correction) then relaxed it for up to 12 steps, towards 0.12 eV/Å. Atoms tagged 0 stayed where the potentials put them, and those tagged 2 moved as one body. The undoped stacks' and crystalline oxides' values were calculated beforehand in the DFT code, with the same PAW files. A threshold shift is the vacuum step of a blank, which is the same stack with a layer of HfO₂, less this stack's. The blank's layer has as many cations as this one. What HSE06 adds to the blank is taken from a blank with eight. No cell was tested for whether bonds still join the silica to the hafnia.", "check_against_measurements": "At this dose the method failed its check. With La, Al and Y, mean shifts from the blank were 0.165 V off, where predicting no shift gives 0.166, though the three came out in the measured order. From the stack with no layer, which wasn't the check's zero, they were 0.05 V off. The measured values were interpolated or scaled from other doses, and the other elements and quantities are unchecked at this one. No measured shift was compared for Ac. No measured shift was compared for Ce.", "limits": "There is no silicon channel, gate metal or fixed charge, and the layer was put at the interface by hand. The potentials have no explicit long-range electrostatics. PET-MAD's energies favour large dipoles more than r²SCAN's do, so it probably exaggerates differences between layers. The slab's free faces can set its gap. The melt's height is fixed by an assumed volume for each oxide, which the added thickness mostly repeats.", "note": "This is one small glass. Its step scatters from glass to glass by 0.6 to 1.2 V, depending on the layer, so only the mean of many is a prediction. A state's shares are as the DFT code divides it among the atoms, and another division would give other shares.", "zero_of_the_shifts": "The blank only adds HfO₂ to HfO₂, which should shift nothing, yet its vacuum step lies 0.21 ± 0.05 V from that of the stack with no layer, for an unknown cause. So the zero of these shifts is unsure by about that much, and those from the blank were mostly more negative than the measured ones.", "threshold_shift_of_all_cells_V": {"mean": -0.385, "standard_error": 0.079, "cells": 124, "mean_from_the_stack_with_no_layer": -0.179}, "r2SCAN": {"vacuum_step_hafnia_less_silica_eV": -0.856, "slab_gap_eV": 1.35, "highest_filled_state_shares": {"O": 0.94, "Si": 0.0, "Hf": 0.06, "Ac": 0.0, "Ce": 0.0}, "lowest_empty_state_shares": {"O": 0.03, "Si": 0.0, "Hf": 0.0, "Ac": 0.0, "Ce": 0.97}, "threshold_shift_V": -1.029, "largest_force_left_eV_per_angstrom": 0.015, "dopants": {"Ac": {"effective_coordination_number": 6.35, "oxygen_bond_angstrom": 2.545, "share_of_its_oxygens_on_Si": 0.47, "share_of_its_oxygens_on_Hf": 0.73}, "Ce": {"effective_coordination_number": 3.89, "oxygen_bond_angstrom": 2.161, "share_of_its_oxygens_on_Si": 0.43, "share_of_its_oxygens_on_Hf": 0.57}}, "Si_O_Si_bridges": 42, "oxygens_on_one_Si": 12, "O_O_bonds": 0}, "structure_from_the_learned_potentials": {"cell_angstrom": [10.5, 10.5, 29.0], "elements": "O O Si O Si Si Si O O O O Si O O O O O O O Si O Si O Si O Si Si O O Si O Si O O O O O Si O O Si O Si Si O O Si O O O O Si Si O O O Si O Si O O O O O O O O Si O Si Si O Hf O O Hf O Hf O O Hf O Hf O O O O O Hf Hf O O Hf O O O O Hf O O Hf O O O O O O O Hf Hf O O O O Hf O Hf O Hf Hf O O Hf Hf Hf O O Hf O O Hf O Hf O O O O Hf O Hf O O O O O O Ac O O Ce Ac Ce O O O", "tags": "01110001101101101001010101101101101111000100010111111011000110001001110122111111122221211221121121211211112212212122222112221121222221112211212111111111111", "positions_angstrom": [[1.367, 3.552, 9.334], [8.744, 2.95, 12.809], [6.986, 4.731, 9.82], [0.187, 3.433, 17.692], [2.68, 0.043, 7.538], [1.785, 3.06, 7.837], [7.221, 2.867, 6.222], [4.59, 9.787, 13.15], [9.125, 9.404, 11.399], [1.906, 1.447, 7.77], [6.517, 9.127, 11.582], [5.065, 8.613, 12.152], [5.672, 4.278, 8.925], [2.686, 0.815, 13.856], [5.093, 7.085, 12.7], [3.459, 10.0, 8.884], [4.577, 2.062, 12.62], [0.466, 3.497, 6.912], [2.461, 7.602, 8.864], [9.756, 3.115, 16.358], [6.526, 1.433, 5.821], [0.041, 6.8, 13.109], [8.234, 2.994, 7.574], [7.677, 9.941, 10.825], [9.153, 5.465, 6.844], [5.486, 5.516, 12.358], [8.613, 2.388, 11.257], [6.089, 9.77, 7.055], [7.763, 0.988, 11.354], [4.329, 0.819, 13.68], [8.081, 5.749, 9.163], [0.208, 8.915, 11.212], [10.144, 2.103, 10.714], [5.876, 3.805, 6.435], [2.402, 2.602, 11.459], [0.22, 7.311, 11.549], [6.491, 5.583, 11.092], [0.985, 3.073, 10.852], [10.291, 7.312, 8.158], [7.688, 7.738, 7.633], [4.943, 3.433, 7.746], [10.368, 3.38, 14.815], [8.811, 6.591, 7.965], [9.366, 3.856, 6.692], [3.839, 0.305, 6.391], [3.911, 8.524, 11.001], [5.399, 0.698, 6.787], [2.972, 3.836, 13.893], [9.528, 5.529, 13.412], [6.06, 4.862, 13.691], [1.432, 6.466, 13.866], [9.95, 3.96, 13.344], [3.159, 8.655, 16.08], [5.242, 8.067, 8.845], [7.789, 3.42, 10.358], [8.548, 4.192, 16.458], [3.756, 8.474, 9.416], [8.5, 3.417, 5.303], [6.584, 8.789, 8.222], [4.216, 4.617, 11.798], [0.489, 4.057, 12.07], [1.533, 9.385, 7.242], [3.312, 3.668, 7.535], [7.314, 9.8, 9.271], [0.032, 0.234, 14.224], [0.505, 9.265, 9.635], [5.182, 1.82, 7.978], [1.497, 10.215, 13.804], [9.88, 9.157, 18.016], [3.506, 3.296, 12.463], [1.046, 8.33, 8.421], [1.245, 9.624, 12.261], [8.326, 9.6, 22.163], [4.828, 0.535, 23.69], [8.36, 9.571, 15.976], [2.917, 5.507, 15.015], [4.522, 4.772, 16.197], [4.692, 4.99, 18.238], [8.559, 1.524, 19.351], [4.999, 4.051, 20.031], [10.235, 2.667, 19.621], [10.073, 5.467, 21.882], [1.322, 4.348, 22.167], [3.076, 0.212, 21.878], [3.074, 5.459, 21.872], [9.179, 1.597, 16.539], [10.076, 0.217, 21.87], [6.146, 6.559, 18.33], [1.488, 5.275, 18.461], [6.576, 6.935, 23.264], [1.324, 0.534, 23.691], [5.047, 1.438, 19.846], [5.012, 0.122, 18.209], [1.321, 2.976, 23.641], [9.791, 8.051, 13.853], [1.126, 4.164, 20.092], [4.821, 2.977, 23.645], [8.079, 5.466, 18.141], [3.074, 2.933, 21.685], [8.277, 6.833, 19.728], [6.706, 2.655, 19.504], [8.323, 5.787, 23.697], [5.314, 1.19, 14.883], [3.358, 6.364, 18.73], [1.237, 9.316, 20.082], [8.287, 9.376, 20.041], [10.074, 8.19, 21.684], [6.575, 8.188, 21.68], [6.72, 8.094, 19.616], [10.076, 6.937, 23.269], [4.825, 5.786, 23.686], [4.744, 9.086, 19.752], [10.076, 2.941, 21.683], [8.348, 4.078, 19.867], [3.076, 6.932, 23.26], [3.075, 8.185, 21.676], [10.076, 1.684, 23.265], [6.577, 0.216, 21.873], [6.576, 1.682, 23.268], [3.091, 2.259, 19.568], [6.513, 3.98, 17.947], [8.326, 0.534, 23.691], [1.325, 9.599, 22.162], [3.075, 1.682, 23.269], [10.034, 7.962, 19.622], [2.008, 9.142, 14.976], [8.324, 8.229, 23.637], [2.75, 8.207, 19.474], [4.824, 8.227, 23.634], [8.327, 2.976, 23.639], [4.824, 4.344, 22.166], [6.576, 5.463, 21.875], [8.325, 4.351, 22.169], [2.282, 8.451, 17.436], [6.754, 9.259, 17.954], [8.019, 6.785, 16.5], [1.327, 8.227, 23.635], [4.826, 9.598, 22.162], [3.009, 3.778, 18.267], [8.427, 0.109, 17.83], [1.327, 5.786, 23.692], [1.261, 1.537, 19.831], [6.57, 2.937, 21.688], [10.069, 6.182, 18.137], [3.842, 7.312, 15.445], [1.253, 6.858, 19.783], [6.303, 3.309, 15.422], [3.248, 0.88, 18.126], [1.619, 5.611, 16.439], [6.371, 7.94, 15.992], [10.42, 7.655, 16.172], [8.505, 9.996, 13.994], [6.898, 8.628, 14.148], [6.566, 1.33, 17.754], [4.501, 9.481, 16.485]]}, "structure_after_r2SCAN": {"cell_angstrom": [10.5, 10.5, 29.0], "elements": "O O Si O Si Si Si O O O O Si O O O O O O O Si O Si O Si O Si Si O O Si O Si O O O O O Si O O Si O Si Si O O Si O O O O Si Si O O O Si O Si O O O O O O O O Si O Si Si O Hf O O Hf O Hf O O Hf O Hf O O O O O Hf Hf O O Hf O O O O Hf O O Hf O O O O O O O Hf Hf O O O O Hf O Hf O Hf Hf O O Hf Hf Hf O O Hf O O Hf O Hf O O O O Hf O Hf O O O O O O Ac O O Ce Ac Ce O O O", "tags": "01110001101101101001010101101101101111000100010111111011000110001001110122111111122221211221121121211211112212212122222112221121222221112211212111111111111", "positions_angstrom": [[1.367, 3.552, 9.334], [8.626, 2.923, 12.757], [6.968, 4.744, 9.826], [-0.222, 3.427, 17.645], [2.68, 0.043, 7.538], [1.785, 3.06, 7.837], [7.221, 2.867, 6.222], [4.396, 9.722, 13.127], [9.038, 9.417, 11.354], [1.906, 1.447, 7.77], [6.414, 9.162, 11.57], [4.992, 8.57, 12.174], [5.672, 4.278, 8.925], [2.51, 0.765, 13.889], [4.994, 7.03, 12.685], [3.459, 10.0, 8.884], [4.442, 2.033, 12.732], [0.466, 3.497, 6.912], [2.461, 7.602, 8.864], [9.377, 3.139, 16.297], [6.526, 1.433, 5.821], [-0.186, 6.808, 13.015], [8.234, 2.994, 7.574], [7.591, 9.951, 10.821], [9.153, 5.465, 6.844], [5.406, 5.461, 12.355], [8.548, 2.373, 11.217], [6.089, 9.77, 7.055], [7.669, 0.993, 11.34], [4.15, 0.73, 13.711], [8.081, 5.749, 9.163], [0.112, 8.919, 11.179], [10.075, 2.082, 10.67], [5.876, 3.805, 6.435], [2.306, 2.555, 11.462], [0.073, 7.311, 11.472], [6.441, 5.564, 11.102], [0.908, 3.059, 10.84], [10.291, 7.312, 8.158], [7.688, 7.738, 7.633], [4.943, 3.433, 7.746], [10.104, 3.464, 14.81], [8.811, 6.591, 7.965], [9.366, 3.856, 6.692], [3.839, 0.305, 6.391], [3.87, 8.482, 10.992], [5.399, 0.698, 6.787], [2.777, 3.844, 13.843], [9.298, 5.535, 13.262], [5.957, 4.82, 13.694], [1.166, 6.456, 13.811], [9.773, 3.977, 13.291], [2.759, 8.608, 16.055], [5.242, 8.067, 8.845], [7.754, 3.41, 10.306], [8.169, 4.218, 16.404], [3.756, 8.474, 9.416], [8.5, 3.417, 5.303], [6.584, 8.789, 8.222], [4.156, 4.541, 11.775], [0.368, 4.035, 12.05], [1.533, 9.385, 7.242], [3.312, 3.668, 7.535], [7.314, 9.8, 9.271], [-0.208, 0.293, 14.115], [0.505, 9.265, 9.635], [5.182, 1.82, 7.978], [1.269, 10.229, 13.78], [9.422, 9.137, 17.936], [3.392, 3.268, 12.469], [1.046, 8.33, 8.421], [1.11, 9.627, 12.244], [7.85, 9.571, 22.087], [4.352, 0.506, 23.614], [7.975, 9.61, 15.873], [2.579, 5.482, 15.006], [4.15, 4.777, 16.16], [4.256, 4.998, 18.179], [8.131, 1.516, 19.265], [4.525, 4.009, 19.952], [9.804, 2.64, 19.555], [9.598, 5.438, 21.806], [0.846, 4.319, 22.091], [2.6, 0.183, 21.803], [2.599, 5.43, 21.796], [8.746, 1.634, 16.42], [9.6, 0.188, 21.795], [5.693, 6.56, 18.267], [1.048, 5.265, 18.411], [6.1, 6.906, 23.188], [0.848, 0.505, 23.616], [4.59, 1.409, 19.79], [4.569, 0.14, 18.146], [0.846, 2.947, 23.565], [9.542, 8.069, 13.732], [0.681, 4.137, 20.026], [4.345, 2.948, 23.569], [7.629, 5.465, 18.097], [2.598, 2.904, 21.609], [7.811, 6.833, 19.659], [6.261, 2.641, 19.443], [7.847, 5.758, 23.622], [5.164, 0.977, 14.918], [2.923, 6.353, 18.707], [0.77, 9.29, 20.0], [7.818, 9.372, 19.962], [9.599, 8.161, 21.608], [6.099, 8.159, 21.605], [6.258, 8.099, 19.532], [9.6, 6.908, 23.194], [4.349, 5.757, 23.61], [4.284, 9.08, 19.668], [9.6, 2.912, 21.608], [7.885, 4.068, 19.811], [2.6, 6.903, 23.184], [2.599, 8.156, 21.6], [9.601, 1.655, 23.189], [6.101, 0.187, 21.798], [6.1, 1.653, 23.193], [2.65, 2.274, 19.476], [6.088, 3.979, 17.901], [7.851, 0.505, 23.615], [0.849, 9.57, 22.087], [2.6, 1.653, 23.193], [9.581, 7.943, 19.551], [1.652, 9.113, 14.937], [7.849, 8.2, 23.561], [2.298, 8.175, 19.434], [4.349, 8.198, 23.558], [7.851, 2.947, 23.563], [4.349, 4.315, 22.09], [6.1, 5.434, 21.799], [7.85, 4.322, 22.093], [1.847, 8.403, 17.38], [6.332, 9.264, 17.851], [7.569, 6.821, 16.461], [0.852, 8.198, 23.56], [4.351, 9.569, 22.087], [2.564, 3.793, 18.187], [7.994, 0.104, 17.752], [0.852, 5.757, 23.617], [0.831, 1.511, 19.716], [6.094, 2.908, 21.612], [9.626, 6.173, 18.09], [3.484, 7.29, 15.411], [0.797, 6.837, 19.74], [5.956, 3.221, 15.445], [2.855, 0.977, 17.961], [1.23, 5.622, 16.392], [5.988, 8.003, 15.87], [10.039, 7.593, 16.115], [8.288, 9.974, 13.903], [6.669, 8.594, 14.023], [6.134, 1.339, 17.705], [4.075, 9.451, 16.46]]}, "run_times": ["melt and quench of 2 cells with the learned potential PET-MAD, 64 runs (155 atoms): 1,849 to 4,348 s each on 4 vCPUs (AMD EPYC, Intel Xeon).", "r²SCAN relaxation, 128 runs (155 atoms): 403 to 8,822 s each on 16 vCPUs (AMD EPYC, Intel Xeon).", "HSE06 single point, 4 runs (155 atoms): 722 to 1,228 s each on 16 vCPUs (AMD EPYC, Intel Xeon)."]}